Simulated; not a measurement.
{"film": "amorphous SiO₂ with one OH group to six Si", "guest": "La", "method": "Plane-wave PAW DFT in our DFT code, at Γ, in fixed periodic cells with one added atom of the guest. Many starts were proposed by a learned potential, and r²SCAN found every structure here, with a cutoff of 330 eV, coarse grids and a held total spin. Energies are single points at those structures, with a free spin and the program's search for lower electronic states, in r²SCAN, r²SCAN+rVV10 and PBEsol at 570 eV, and in HSE06 and DD-PBE0 at 510 eV. (The cutoffs are smooth, and the program's warnings quote their upper ends, 10% higher.) Another method may prefer another site, spin or path than r²SCAN's. DD-PBE0 is PBE0 with 1/ε∞ of exact exchange, here 0.47. A full shell with a wide gap was tested for a magnetic state only in r²SCAN. There is no spin–orbit coupling, and no thermal or zero-point term. A cell's highest filled and lowest empty Kohn–Sham levels are given where they lie at the guest, shifted for its images, which can put them outside the gap.", "cells": "The film is modelled by 5 periodic cells, with no surface, which were chosen from 12 for a low energy and a wide gap. Each was built from chosen groups, with no dangling bond, by Wooten, Winer and Weaire's bond switching on our own rough springs, at a chosen 2.15 g/cm³, so its chemistry is assumed, and a deposited film has more defects. The learned potential PET-MAD-S 1.6 then relaxed each, with or without a brief anneal, and kept whichever of 60 or more local disturbances lowered it, and r²SCAN+rVV10 relaxed it to zero stress. This record uses 3 of them.", "check_against_measurements": "We found no measured energy of solution or charge level to check these against. Ten ions' bonds in silica, two silicate glasses and As₂Se₃ were a mean of 3.7% from those in X-ray absorption, and mostly too long, which missed our mark of 3%. The measured ions have compensating charges nearby, which these lack, and six are in a glass of another composition.", "known_errors": "Cells scatter by a median 0.14 eV, and in 10 trials another seed's first search moved the stablest energy by a mean of 0.15 eV (each about 6% of a typical one), and at worst by 0.65 eV. In cells four times as large, 9 energies at charge +1 moved by a mean of 0.02 eV (about 1%), 16 at +2 by 0.10 eV (2%), and 10 at higher charges by 0.25 eV (5%), and at worst by 0.53 eV. About a tenth of charged sites have a potential that is centred away from the guest, and can be further off. VASP's r²SCAN, at the same structures, differed from 21 energies of solution by a mean of 0.04 eV (1.5%). A search twice as hard found a site over 0.1 eV lower for 16 of 81 charges, and ended that much higher for 3. Real films have rarer and deeper sites, and other defects, than a few small cells do, and their density may differ.", "film_alone": {"atoms_in_a_cell": {"Si": 36, "O": 75, "H": 6}, "density_g_per_cm3": 2.2, "r²SCAN_permittivity_at_Γ_as_a_median_of_three_cells": {"static": 3.94, "optical": 2.13}, "gap_at_Γ_eV": {"r²SCAN": 6.36, "r²SCAN+rVV10": 6.23, "PBEsol": 5.64, "HSE06": 7.5, "DD-PBE0": 10.59}}, "definitions": "An energy of solution is that of moving one atom from its own crystal (fcc La, relaxed in each semilocal method on a dense mesh), or from the vacuum, to the lowest site found in a cell. Any electrons go to or from the middle of that method's gap. A real contact sets another Fermi level, and each eV higher adds the charge × 1 eV, so a negative energy needn't mean that the metal dissolves. A charge is the whole cell's, and needn't be the guest's oxidation state. Its images are corrected by Kumagai and Oba's scheme. Charges from 0 to +3 were tried. A learned potential relaxed over 100 starts in a cell, in its voids and its bonds, and at each charge r²SCAN relaxed the lowest few and some others. In cell 1 r²SCAN also started from low sites found there for Tl and Y. The guest replaces no atom, so a slow reaction with the film could end lower. A charge has values only if r²SCAN leaves no loose electron, hole or spin in the film in at least half of the cells, though the film's own bonds may take up or give a pair of electrons. A level under 0 or over the gap lies in a band. Two of the film's atoms count as bonded up to 0.33 Å over their covalent radii's sum, unless both are Si, Ge, B or P and they share two or more N, O or C neighbours. A bond is listed as broken or made only if their distance also changes by over 0.5 Å, and a metal's contacts with metals, Si or Ge aren't listed.", "stablest_charge_at_mid-gap": {"r²SCAN": "+1", "r²SCAN+rVV10": "+1", "PBEsol": "+1", "HSE06": "+1", "DD-PBE0": "+1"}, "its_mean_energy_of_solution_eV": {"from_its_crystal": {"r²SCAN": -4.27, "r²SCAN+rVV10": -4.44, "PBEsol": -3.6}, "from_the_free_atom": {"r²SCAN": -8.19, "r²SCAN+rVV10": -8.65, "PBEsol": -8.34, "HSE06": -8.1, "DD-PBE0": -8.42}}, "references'_moments_μB": {"the_free_atom": {"r²SCAN": 3.0, "r²SCAN+rVV10": 3.0, "PBEsol": 1.0, "HSE06": 1.0, "DD-PBE0": 3.0}}, "mean_charge_levels_over_the_valence_edge_eV": {"r²SCAN": {"+3/+1": 1.58, "+1/0": 5.63}, "r²SCAN+rVV10": {"+3/+1": 1.6, "+1/0": 5.56}, "PBEsol": {"+3/+1": 1.4, "+1/0": 5.14}, "HSE06": {"+3/+1": 2.53, "+1/0": 6.71}, "DD-PBE0": {"+3/+1": 4.52, "+1/0": 8.82}}, "methods_agree_on": {"the_stablest_charge": true, "the_sign_from_its_crystal": true, "the_sign_from_the_free_atom": true}, "by_charge": {"0": {"mean_from_its_crystal_eV": {"r²SCAN": -1.81, "r²SCAN+rVV10": -2.0, "PBEsol": -1.28}, "mean_from_the_free_atom_eV": {"r²SCAN": -5.74, "r²SCAN+rVV10": -6.21, "PBEsol": -6.02, "HSE06": -5.15, "DD-PBE0": -4.89}, "r²SCAN_lowest_sites": {"cell 1": {"from_its_crystal_eV": -1.42, "film's_bonds_changed": {"broken": {"Si–O": 5, "O–H": 2}, "made": {"Si–O": 4, "Si–H": 1, "O–H": 1}}, "neighbours_Å": "O 2.24, O 2.33, O 2.61, O 2.64, O 2.69, O 2.87, O 2.91", "guest's_Bader_charge_e": 1.81, "cell's_moment_μB": 1.0, "guest's_Hirshfeld_moment_μB": 0.47, "atoms_within_3.6_Å_of_the_guest_xyz": "O 2.12 0.29 0.66; O -1.18 -1.92 -0.62; O -2.02 1.54 0.58; O -0.55 0.46 -2.54; O 0.83 -2.44 0.77; H -2.02 1.16 1.49; O 1.20 2.59 0.19; O 1.59 -0.90 -2.26; Si -0.68 -3.04 0.40; Si 2.62 1.77 0.38; Si 0.81 0.00 -3.37"}, "cell 2": {"from_its_crystal_eV": -1.99, "film's_bonds_changed": {"broken": {"Si–O": 3, "O–H": 4}, "made": {"Si–O": 3, "O–H": 2, "H–H": 1}}, "neighbours_Å": "O 2.20, O 2.21, O 2.55, O 2.80, O 3.01, O 3.04, O 3.31", "guest's_Bader_charge_e": 2.05, "cell's_moment_μB": 1.0, "guest's_Hirshfeld_moment_μB": 0.31, "atoms_within_3.6_Å_of_the_guest_xyz": "O 0.49 -0.91 -1.95; O -0.83 1.63 -1.24; O -2.50 -0.06 0.49; O 2.12 1.66 0.76; O -0.92 -1.38 2.51; O -0.38 -2.97 0.53; H -2.99 -0.73 -0.07; O 3.14 -0.67 0.78; Si -2.13 1.68 -2.15; O -2.19 2.30 1.48"}, "cell 3": {"from_its_crystal_eV": -2.02, "film's_bonds_changed": {"broken": {"Si–O": 1, "O–H": 3}, "made": {"Si–O": 1, "O–H": 1, "H–H": 1}}, "neighbours_Å": "O 2.18, O 2.24, O 2.80, O 2.87, O 2.96, O 3.00, O 3.23", "guest's_Bader_charge_e": 1.74, "cell's_moment_μB": 1.0, "guest's_Hirshfeld_moment_μB": 0.6, "highest_filled_level": {"over_the_film's_valence_edge_eV": 5.69, "share_on_the_guest": 0.46}, "atoms_within_3.6_Å_of_the_guest_xyz": "O 1.38 -1.51 0.76; O 1.97 0.84 -0.66; O -1.38 -2.32 -0.75; O -1.52 -1.76 1.68; O -0.25 2.62 -1.36; O -2.12 2.11 0.23; O 0.08 2.96 1.29; Si -0.91 3.19 0.01; H -0.92 -2.85 -1.42; Si 2.93 -1.79 0.82; Si -1.91 -2.96 0.64; Si 2.76 1.13 -2.00"}}}, "+1": {"mean_from_its_crystal_eV": {"r²SCAN": -4.27, "r²SCAN+rVV10": -4.44, "PBEsol": -3.6}, "mean_from_the_free_atom_eV": {"r²SCAN": -8.19, "r²SCAN+rVV10": -8.65, "PBEsol": -8.34, "HSE06": -8.1, "DD-PBE0": -8.42}, "r²SCAN_lowest_sites": {"cell 1": {"from_its_crystal_eV": -3.81, "charge_correction_in_that_eV": 0.47, "film's_bonds_changed": {"broken": {"Si–O": 5, "O–H": 2}, "made": {"Si–O": 4, "Si–H": 1, "O–H": 1}}, "neighbours_Å": "O 2.19, O 2.25, O 2.52, O 2.62, O 2.75, O 2.82, O 2.88, O 3.12", "guest's_Bader_charge_e": 2.24, "cell's_moment_μB": 0, "lowest_empty_level": {"over_the_film's_valence_edge_eV": 5.05, "share_on_the_guest": 0.88}, "atoms_within_3.6_Å_of_the_guest_xyz": "O 2.02 0.28 0.81; O -1.16 -1.89 -0.39; O -0.38 0.42 -2.46; O -1.97 1.38 1.06; O 0.89 -2.43 0.93; O 1.67 -0.93 -2.07; O 1.21 2.60 0.30; O -2.47 1.30 -1.40; Si -0.62 -3.04 0.58; Si 2.61 1.74 0.52; H -1.95 1.83 1.92; Si 0.98 -0.07 -3.26; Si -1.97 0.67 -2.80; Si -3.25 1.54 0.00"}, "cell 2": {"from_its_crystal_eV": -4.57, "charge_correction_in_that_eV": 0.47, "film's_bonds_changed": {"broken": {"Si–O": 3, "O–H": 4}, "made": {"Si–O": 3, "O–H": 2, "H–H": 1}}, "neighbours_Å": "O 2.15, O 2.16, O 2.55, O 2.79, O 3.02, O 3.04, O 3.29", "guest's_Bader_charge_e": 2.25, "cell's_moment_μB": 0, "highest_filled_level": {"over_the_film's_valence_edge_eV": -0.32, "share_on_the_guest": 0.01}, "lowest_empty_level": {"over_the_film's_valence_edge_eV": 5.09, "share_on_the_guest": 0.87}, "atoms_within_3.6_Å_of_the_guest_xyz": "O 0.46 -0.91 -1.90; O -0.82 1.61 -1.19; O -2.49 -0.07 0.54; O 2.09 1.66 0.84; O -0.38 -2.94 0.58; O -0.90 -1.35 2.57; H -2.98 -0.74 -0.01; O 3.11 -0.67 0.83; Si -2.13 1.67 -2.09; O -2.12 2.25 1.54"}, "cell 3": {"from_its_crystal_eV": -4.42, "charge_correction_in_that_eV": 0.48, "film's_bonds_changed": {"broken": {"Si–O": 1, "O–H": 3}, "made": {"Si–O": 1, "O–H": 1, "H–H": 1}}, "neighbours_Å": "O 2.12, O 2.17, O 2.71, O 2.84, H 2.85, O 2.90, O 3.08, O 3.26", "guest's_Bader_charge_e": 2.24, "cell's_moment_μB": 0, "highest_filled_level": {"over_the_film's_valence_edge_eV": -0.41, "share_on_the_guest": 0.02}, "lowest_empty_level": {"over_the_film's_valence_edge_eV": 4.98, "share_on_the_guest": 0.91}, "atoms_within_3.6_Å_of_the_guest_xyz": "O 1.09 -1.81 0.14; O 1.57 0.54 -1.40; O -0.26 2.65 0.51; O 1.83 0.43 2.13; H -0.49 -0.32 -2.79; O -1.84 -2.05 0.90; H -1.14 -0.66 -2.64; O -2.45 1.79 -0.52; O -0.62 2.38 -2.14; Si -1.29 2.91 -0.78; O -1.43 -0.48 2.99; Si 2.63 -2.21 0.05; H 1.73 1.17 2.75"}}}, "+2": {"mean_from_its_crystal_eV": {"r²SCAN": -1.34, "r²SCAN+rVV10": -1.62, "PBEsol": -0.84}, "mean_from_the_free_atom_eV": {"r²SCAN": -5.27, "r²SCAN+rVV10": -5.83, "PBEsol": -5.59, "HSE06": -5.55, "DD-PBE0": -6.37}, "r²SCAN_lowest_sites": {"cell 1": {"from_its_crystal_eV": -1.28, "charge_correction_in_that_eV": 1.63, "film's_bonds_changed": {"broken": {"Si–O": 1}}, "neighbours_Å": "O 2.12, O 2.54, O 2.56, O 2.63, O 2.66, O 2.67, O 2.70, O 2.73, O 3.16", "guest's_Bader_charge_e": 2.28, "cell's_moment_μB": 1.0, "guest's_Hirshfeld_moment_μB": 0.01, "atoms_within_3.6_Å_of_the_guest_xyz": "O 0.83 -1.59 1.12; O 1.26 -1.41 -1.69; O 1.35 1.09 1.88; O -0.50 2.45 0.82; O 2.06 1.18 -1.20; O -1.84 -0.03 1.93; O -1.15 -1.97 -1.44; O -2.69 -0.27 -0.38; O -0.07 2.10 -2.36; H 2.16 -1.79 -1.65; Si 0.48 2.46 2.14; Si -2.60 -1.27 -1.69; Si 0.15 -2.44 -2.33; H -1.88 0.12 2.89; Si -3.25 -0.36 1.17"}, "cell 2": {"from_its_crystal_eV": -1.31, "charge_correction_in_that_eV": 1.7, "film's_bonds_changed": "none", "neighbours_Å": "O 2.61, O 2.62, O 2.63, O 2.65, O 2.72, O 2.78", "guest's_Bader_charge_e": 1.77, "cell's_moment_μB": 1.0, "guest's_Hirshfeld_moment_μB": 0.78, "highest_filled_level": {"over_the_film's_valence_edge_eV": 3.38, "share_on_the_guest": 0.67}, "lowest_empty_level": {"over_the_film's_valence_edge_eV": 3.97, "share_on_the_guest": 0.91}, "atoms_within_3.6_Å_of_the_guest_xyz": "O -1.85 -1.38 -1.22; O -1.58 1.78 -1.09; O 1.00 -0.47 -2.39; O 0.08 -1.12 2.40; O 0.51 -2.65 0.36; O -1.18 2.14 1.33; H 0.20 -0.16 -2.88; H -2.47 -1.86 -0.66; Si 0.25 -2.74 1.99; Si -2.24 2.65 0.17; O -1.55 0.23 -3.16"}, "cell 3": {"from_its_crystal_eV": -1.44, "charge_correction_in_that_eV": 1.72, "film's_bonds_changed": "none", "neighbours_Å": "O 2.52, O 2.59, O 2.66, O 2.78, O 2.79, O 2.80, O 3.26", "guest's_Bader_charge_e": 1.75, "cell's_moment_μB": 1.0, "guest's_Hirshfeld_moment_μB": 0.77, "highest_filled_level": {"over_the_film's_valence_edge_eV": 3.11, "share_on_the_guest": 0.68}, "lowest_empty_level": {"over_the_film's_valence_edge_eV": 3.65, "share_on_the_guest": 0.94}, "atoms_within_3.6_Å_of_the_guest_xyz": "O 1.94 -1.31 0.91; O -1.02 -2.30 -0.61; O -1.05 -1.69 1.77; O -1.73 2.13 0.45; O 2.69 0.64 -0.41; O 0.13 2.56 -1.13; H -0.66 -2.85 -1.32; O -2.89 0.63 -1.36; Si -0.52 3.22 0.23; H 2.08 -2.14 1.41; O 0.50 2.99 1.48; Si -1.56 -2.94 0.82; Si 3.37 -0.56 0.52"}}}, "+3": {"mean_from_its_crystal_eV": {"r²SCAN": -1.07, "r²SCAN+rVV10": -1.4, "PBEsol": -0.75}, "mean_from_the_free_atom_eV": {"r²SCAN": -5.0, "r²SCAN+rVV10": -5.62, "PBEsol": -5.5, "HSE06": -5.67, "DD-PBE0": -6.87}, "r²SCAN_lowest_sites": {"cell 1": {"from_its_crystal_eV": -1.52, "charge_correction_in_that_eV": 3.59, "film's_bonds_changed": "none", "neighbours_Å": "O 2.48, O 2.49, O 2.57, O 2.58, O 2.58, O 2.63, O 2.64, O 2.65, O 2.80", "guest's_Bader_charge_e": 2.34, "cell's_moment_μB": 0, "lowest_empty_level": {"over_the_film's_valence_edge_eV": 2.04, "share_on_the_guest": 0.95}, "atoms_within_3.6_Å_of_the_guest_xyz": "O 1.31 -1.61 -1.36; O 1.32 0.84 1.94; O 1.26 -1.61 1.56; O 2.15 1.00 -1.00; O -0.43 2.33 1.01; O -1.64 -0.22 2.04; O -2.60 -0.40 -0.22; O -1.06 -2.10 -1.21; O 0.01 1.89 -2.07; H 2.25 -1.88 -1.42; Si -2.53 -1.44 -1.49; Si 0.55 2.25 2.33; Si 1.92 -0.52 2.64; Si 0.22 -2.61 -2.10; Si 1.65 1.93 -2.28; H -1.65 -0.06 3.01; Si -3.12 -0.50 1.35"}, "cell 2": {"from_its_crystal_eV": -0.88, "charge_correction_in_that_eV": 3.75, "film's_bonds_changed": "none", "neighbours_Å": "O 2.43, O 2.45, O 2.46, O 2.55, O 2.58, O 2.71, O 2.72", "guest's_Bader_charge_e": 2.34, "cell's_moment_μB": 0, "lowest_empty_level": {"over_the_film's_valence_edge_eV": 1.45, "share_on_the_guest": 0.96}, "atoms_within_3.6_Å_of_the_guest_xyz": "O -1.63 -0.71 1.67; O 2.00 -1.15 -0.84; O -0.04 2.21 1.06; O -2.49 -0.03 -0.53; O -0.05 1.71 -1.93; O 0.19 -1.07 -2.48; O 1.92 1.86 -0.51; H 2.87 -1.38 -0.46; Si 1.84 -0.94 -2.50; Si -3.07 -0.80 0.83; Si 1.59 1.93 -2.12; H -0.69 1.83 -2.64; O 0.33 -1.81 2.77; Si 1.46 2.92 0.68"}, "cell 3": {"from_its_crystal_eV": -0.8, "charge_correction_in_that_eV": 3.88, "film's_bonds_changed": "none", "neighbours_Å": "O 2.41, O 2.51, O 2.54, O 2.59, O 2.62, O 2.74, O 3.15", "guest's_Bader_charge_e": 2.39, "cell's_moment_μB": 0, "lowest_empty_level": {"over_the_film's_valence_edge_eV": 1.0, "share_on_the_guest": 0.96}, "atoms_within_3.6_Å_of_the_guest_xyz": "O 1.63 -1.69 -0.56; O 0.18 2.50 -0.07; O -0.88 -0.60 2.30; O -1.38 -2.16 0.35; O 2.02 0.47 1.60; O -1.96 1.59 -1.07; O 2.52 0.25 -1.87; H 1.79 -2.59 -0.18; H 2.01 1.30 2.11; Si -0.85 2.78 -1.39; Si -1.31 -2.20 1.99; Si 3.11 -1.05 -1.07; O -0.19 2.19 -2.73"}}}}, "doubts": ["Some of these results are doubtful; see the notes after them."], "notes_on_the_results": {"doubts": ["At charge 0, the cells' sites rank quite differently in DD-PBE0 than in r²SCAN, so the mean there is probably too high, and its levels unsure.", "At charge +2 in cell 1, in r²SCAN, r²SCAN+rVV10, PBEsol, HSE06 and DD-PBE0, much of the spin lies in the film, away from the guest."]}, "run_times": ["the guest's starting places, by geometry alone, 3 runs: 16 to 18 s each on 4 vCPUs (AMD EPYC).", "relaxations with a learned potential, and not DFT, 24 runs (118 atoms): 8 to 55 s each on one shared H100.", "relaxations at each charge, in r²SCAN at the searches' cutoff, in our DFT code, 3 runs (118 atoms): 112 to 153 s each on one H200.", "relaxations at each charge, in r²SCAN at the searches' cutoff, in our DFT code, 7 runs (118 atoms): 421 to 3,045 s each on 4 vCPUs (AMD EPYC 9755, Intel Xeon).", "relaxations of the film with the guest taken out, in r²SCAN at the searches' cutoff, in our DFT code, 5 runs (117 atoms): 310 to 1,481 s each on 4 vCPUs (AMD EPYC 9755, Intel Xeon).", "single points in r²SCAN, with the search for lower states, in our DFT code, 5 runs (117 atoms): 118 to 294 s each on 8 vCPUs (AMD EPYC, AMD EPYC 9755, Intel Xeon).", "single points in r²SCAN, then r²SCAN+rVV10, then PBEsol, with the search for lower states, in our DFT code, 15 runs (117 to 118 atoms): 43 to 330 s each on 8 vCPUs (AMD EPYC, AMD EPYC 9755, Intel Xeon).", "single points in HSE06, then DD-PBE0, with the search for lower states, in our DFT code, 3 runs (117 atoms): 13 to 15 s each on one H200.", "single points in HSE06, then DD-PBE0, with the search for lower states, in our DFT code, 8 runs (118 atoms): 19 to 43 s each on one H100.", "single points in HSE06, then DD-PBE0, with the search for lower states, in our DFT code, 4 runs (118 atoms): 140 to 1,477 s each on 16 vCPUs (AMD EPYC, Intel Xeon).", "the free atom in r²SCAN, in our DFT code (1 atoms): 119 s on 8 vCPUs (AMD EPYC).", "the free atom in r²SCAN+rVV10, in our DFT code (1 atoms): 150 s on 8 vCPUs (AMD EPYC).", "the free atom in PBEsol, in our DFT code (1 atoms): 238 s on 8 vCPUs (AMD EPYC).", "the free atom in HSE06, in our DFT code (1 atoms): 66 s on 8 vCPUs (AMD EPYC).", "the free atom in DD-PBE0, in our DFT code (1 atoms): 419 s on 8 vCPUs (AMD EPYC).", "the guest's own crystal, relaxed in r²SCAN, in our DFT code (1 atoms): 37 s on 8 vCPUs (AMD EPYC).", "the guest's own crystal, relaxed in r²SCAN+rVV10, in our DFT code (1 atoms): 22 s on 8 vCPUs (AMD EPYC).", "the guest's own crystal, relaxed in PBEsol, in our DFT code (1 atoms): 11 s on 8 vCPUs (AMD EPYC)."]}